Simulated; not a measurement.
{"formula": "VPt", "space_group": "Pmma", "property": "Raman spectrum", "method": {"name": "harmonic modes at Γ, from force constants by displacements in r²SCAN", "program": "The DFT code, with our own scripts for the modes and their symmetries", "known_error": "In our tests on 8 metals, half of 23 measured Raman lines were met within 2.1%, but three were 13 to 15% off."}, "notes": ["The lines' areas aren't calculated.", "Scattering by magnons is left out.", "The k-points can move a metal's low modes far: in our tests a denser mesh raised one by half in one metal, and made a large imaginary one real in another.", "The values leave out spin–orbit coupling.", "The remaining notes are on the crystal's structure and ground state.", "r²SCAN can give a metal moments that are too large, or that the real one lacks, and can choose the wrong order."], "caution": "Some of these results are doubtful; see the notes after them.", "values": {"lines_allowed_by_symmetry": 6, "strongest_line_cm-1": null, "strongest_line_percent_of_area": null, "strongest_line_efficiency_1e-9_per_cm_per_sr": null, "total_efficiency_1e-9_per_cm_per_sr": null, "lines": [{"frequency_cm-1": 86, "symmetry": "B3g", "kinetic_energy_and_motion": "Pt 99%"}, {"frequency_cm-1": 118, "symmetry": "B2g", "kinetic_energy_and_motion": "Pt 84%, V 16%"}, {"frequency_cm-1": 137, "symmetry": "B3g", "kinetic_energy_and_motion": "V 99%"}, {"frequency_cm-1": 138, "symmetry": "Ag", "kinetic_energy_and_motion": "Pt 96%"}, {"frequency_cm-1": 251, "symmetry": "B2g", "kinetic_energy_and_motion": "V 84%, Pt 16%"}, {"frequency_cm-1": 252, "symmetry": "Ag", "kinetic_energy_and_motion": "V 96%"}], "optical_modes_by_where_symmetry_allows_them": {"Raman": "2Ag + 2B2g + 2B3g", "infrared": "B1u + B2u + B3u"}}, "structure": {"cell": {"a": 4.456, "b": 2.699, "c": 4.769}, "sites": [["V", "2e", 0.25, 0, 0.1725], ["Pt", "2f", 0.25, 0.5, 0.6766]], "relaxed_in": "r²SCAN", "starting_structure": "a calculated one from the Materials Project"}, "ground_state": {"method": "r²SCAN", "program": "dft", "energy_above_hull_meV_per_atom": 0, "magnetic_order": "antiferromagnetic"}, "notes_on_the_results": {"notes": ["In r²SCAN the crystal has no gap, so any laser would be in resonance.", "A separate calculation of its harmonic spectrum, by frozen waves, found no imaginary mode at its own wavevectors."]}, "run_times": {"this_property": ["r²SCAN finite-difference Γ-point phonons with their ground state (8 atoms, 768 k-points, spin-polarised): 7.1 min on 16 vCPUs (AMD EPYC)."]}}